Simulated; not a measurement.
{"material": "amorphous Al₀.₆Si₀.₄O₁.₂₄N₀.₃₁ on 4H-SiC", "family": "amorphous insulators on GaN and silicon carbide", "design": {"channel": "4H-SiC", "host": "Al", "guest": "Si", "share": 0.4, "nitrogen": 0.2}, "what": "one periodic stack of amorphous Al₀.₆Si₀.₄O₁.₂₄N₀.₃₁ and 4H-SiC(0001), with two interfaces", "formula": "Al27C120H24N15O66Si138", "method": "Quenched from the melt with the learned potential PET-MAD, and partly relaxed in r²SCAN with the channel's inner planes held. The barriers use this stack's line-up, HSE06 edges for the channel, and dielectric-dependent PBE0 edges for the vibrating glass. The channel is two mirrored halves, whose backs are capped with hydrogen and face each other across a gap.", "check_against_measurements": {"summary": "Barriers for holes were compared with 18 photoemission values from three groups, mostly of simple oxides on GaN. A change of insulator within one group's values was 0.63 eV off, against 1.03 eV for predicting no change, but among the metal oxides alone it was hardly better than predicting no change. Barriers for electrons failed the same check (1.6 eV off, no better than no change), and oxynitrides, the interface's own dipole and the other properties are unchecked.", "properties": {"barrier for holes": {"bar": "missed, with an error in a change of 0.63 eV, where 0.5 was allowed and predicting no change gives 1.03", "least_change_taken_as_resolved": "0.65 eV"}}, "failed": {"barrier for electrons": "an error in a change of 1.63 eV, against a bar of 0.50 and 1.60 for predicting no change"}}, "known_limit": "Against 12 measured cases on GaN and SiC, ten of this method's conduction edges were within about 0.8 eV, as often high as low. MgO's was about 3 eV too low, and that of an oxide of Al and Ti 1.5 eV too high. So a change in the barrier for electrons between insulators was no better than predicting none.", "caveats": ["By our own rule, a cell is partly crystallised if its cations' strongest Bragg peak is over half a perfect crystal's. Glassy ones have 0.15 to 0.4 of it, and some lie between.", "The hybrid's gaps of these glasses can miss those of real films by about 2 eV either way. Silica's is 9.9 eV against a measured 8.9 (Afanas'ev and Stesmans, 2000), and MgO's barriers on GaN are 2.3 eV for holes and 0.1 for electrons, against a measured 1.2 and 2.8 (Supardan and colleagues, 2019)."], "against_photoemission": "This very pair wasn't compared. In the check's Al₂O₃ on 4H-SiC, the insulator's conduction edge over the channel's valence edge is 0.82 eV below one group's measured value, and the barrier for holes is 0.71 eV above one group's measured value. Nitrogen moves the valence edge, and this design may miss by another amount.", "quench_ps": 13.8, "partly_crystallised": false, "strongest_bragg_peak_of_the_cations": 0.177, "barriers_ev": {"electrons": 1.195, "holes": 2.34}, "r2scan_gap_at_one_k_point_ev": 1.762, "largest_force_left_ev_angstrom": 0.056, "structure_from_learned_potential": {"lattice_angstrom": [[9.228, 5.328, 0.0], [-9.228, 5.328, 0.0], [0.0, 0.0, 44.899]], "sites_fractional": [["Si", 0.0048, 0.505, 0.6094], ["Si", 0.1725, 0.8404, 0.6099], ["Si", 0.9985, 0.9969, 0.6102], ["Si", 0.1666, 0.3294, 0.6114], ["Si", 0.3351, 0.6742, 0.612], ["Si", 0.3347, 0.17, 0.6093], ["Si", 0.4981, 0.5005, 0.6098], ["Si", 0.6617, 0.8334, 0.6119], ["Si", 0.5022, 0.0074, 0.6094], ["Si", 0.6668, 0.3403, 0.6111], ["Si", 0.8303, 0.6686, 0.6125], ["Si", 0.8385, 0.1731, 0.6121], ["C", 0.1689, 0.6714, 0.5965], ["C", 0.3353, 0.0046, 0.5946], ["C", 0.1651, 0.1659, 0.5962], ["C", 0.3309, 0.5016, 0.5978], ["C", 0.5003, 0.8376, 0.5963], ["C", 0.5018, 0.3368, 0.5956], ["C", 0.6662, 0.669, 0.5969], ["C", 0.8319, 0.0021, 0.5979], ["C", 0.6728, 0.1747, 0.5974], ["C", 0.835, 0.5046, 0.5977], ["C", 0.999, 0.8312, 0.5972], ["C", 0.0031, 0.3354, 0.5966], ["Si", 0.1675, 0.6678, 0.5544], ["Si", 0.3336, 0.0006, 0.5536], ["Si", 0.1662, 0.1666, 0.5543], ["Si", 0.3325, 0.5002, 0.555], ["Si", 0.4999, 0.8338, 0.5545], ["Si", 0.5006, 0.3336, 0.554], ["Si", 0.6667, 0.6673, 0.5547], ["Si", 0.8325, 0.0006, 0.555], ["Si", 0.6681, 0.1682, 0.5547], ["Si", 0.8333, 0.501, 0.5547], ["Si", 0.9994, 0.8325, 0.5547], ["Si", 0.0005, 0.333, 0.5544], ["C", 0.1667, 0.5, 0.5404], ["C", 0.3333, 0.8333, 0.5404], ["C", 0.1667, 1.0, 0.5404], ["C", 0.3333, 0.3333, 0.5404], ["C", 0.5, 0.6667, 0.5404], ["C", 0.5, 0.1667, 0.5404], ["C", 0.6667, 0.5, 0.5404], ["C", 0.8333, 0.8333, 0.5404], ["C", 0.6667, 1.0, 0.5404], ["C", 0.8333, 0.3333, 0.5404], ["C", 0.0, 0.6667, 0.5404], ["C", 0.0, 0.1667, 0.5404], ["Si", 0.1667, 0.5, 0.4982], ["Si", 0.3333, 0.8333, 0.4982], ["Si", 0.1667, 1.0, 0.4982], ["Si", 0.3333, 0.3333, 0.4982], ["Si", 0.5, 0.6667, 0.4982], ["Si", 0.5, 0.1667, 0.4982], ["Si", 0.6667, 0.5, 0.4982], ["Si", 0.8333, 0.8333, 0.4982], ["Si", 0.6667, 1.0, 0.4982], ["Si", 0.8333, 0.3333, 0.4982], ["Si", 0.0, 0.6667, 0.4982], ["Si", 0.0, 0.1667, 0.4982], ["C", 0.1667, 0.6667, 0.4841], ["C", 0.3333, 0.0, 0.4841], ["C", 0.1667, 0.1667, 0.4841], ["C", 0.3333, 0.5, 0.4841], ["C", 0.5, 0.8333, 0.4841], ["C", 0.5, 0.3333, 0.4841], ["C", 0.6667, 0.6667, 0.4841], ["C", 0.8333, 0.0, 0.4841], ["C", 0.6667, 0.1667, 0.4841], ["C", 0.8333, 0.5, 0.4841], ["C", 0.0, 0.8333, 0.4841], ["C", 0.0, 0.3333, 0.4841], ["Si", 0.1667, 0.6667, 0.4421], ["Si", 0.3333, 0.0, 0.4421], ["Si", 0.1667, 0.1667, 0.4421], ["Si", 0.3333, 0.5, 0.4421], ["Si", 0.5, 0.8333, 0.4421], ["Si", 0.5, 0.3333, 0.4421], ["Si", 0.6667, 0.6667, 0.4421], ["Si", 0.8333, 0.0, 0.4421], ["Si", 0.6667, 0.1667, 0.4421], ["Si", 0.8333, 0.5, 0.4421], ["Si", 0.0, 0.8333, 0.4421], ["Si", 0.0, 0.3333, 0.4421], ["C", 1.0, 0.5, 0.4282], ["C", 0.1667, 0.8333, 0.4282], ["C", 0.0, 0.0, 0.4282], ["C", 0.1667, 0.3333, 0.4282], ["C", 0.3333, 0.6667, 0.4282], ["C", 0.3333, 0.1667, 0.4282], ["C", 0.5, 0.5, 0.4282], ["C", 0.6667, 0.8333, 0.4282], ["C", 0.5, 1.0, 0.4282], ["C", 0.6667, 0.3333, 0.4282], ["C", 0.8333, 0.6667, 0.4282], ["C", 0.8333, 0.1667, 0.4282], ["Si", 1.0, 0.5, 0.386], ["Si", 0.1667, 0.8333, 0.386], ["Si", 0.0, 0.0, 0.386], ["Si", 0.1667, 0.3333, 0.386], ["Si", 0.3333, 0.6667, 0.386], ["Si", 0.3333, 0.1667, 0.386], ["Si", 0.5, 0.5, 0.386], ["Si", 0.6667, 0.8333, 0.386], ["Si", 0.5, 1.0, 0.386], ["Si", 0.6667, 0.3333, 0.386], ["Si", 0.8333, 0.6667, 0.386], ["Si", 0.8333, 0.1667, 0.386], ["C", 0.1667, 0.6667, 0.372], ["C", 0.3333, 0.0, 0.372], ["C", 0.1667, 0.1667, 0.372], ["C", 0.3333, 0.5, 0.372], ["C", 0.5, 0.8333, 0.372], ["C", 0.5, 0.3333, 0.372], ["C", 0.6667, 0.6667, 0.372], ["C", 0.8333, 0.0, 0.372], ["C", 0.6667, 0.1667, 0.372], ["C", 0.8333, 0.5, 0.372], ["C", 0.0, 0.8333, 0.372], ["C", 0.0, 0.3333, 0.372], ["H", 0.1667, 0.6667, 0.3482], ["H", 0.3333, 0.0, 0.3482], ["H", 0.1667, 0.1667, 0.3482], ["H", 0.3333, 0.5, 0.3482], ["H", 0.5, 0.8333, 0.3482], ["H", 0.5, 0.3333, 0.3482], ["H", 0.6667, 0.6667, 0.3482], ["H", 0.8333, 0.0, 0.3482], ["H", 0.6667, 0.1667, 0.3482], ["H", 0.8333, 0.5, 0.3482], ["H", 0.0, 0.8333, 0.3482], ["H", 0.0, 0.3333, 0.3482], ["Si", 0.0004, 0.5011, 0.9994], ["Si", 0.1624, 0.8342, 0.0013], ["Si", 0.9954, 0.0031, 0.0023], ["Si", 0.1703, 0.336, 0.0006], ["Si", 0.3293, 0.6651, 0.9987], ["Si", 0.334, 0.1691, 0.9991], ["Si", 0.5, 0.5022, 0.0019], ["Si", 0.6649, 0.8376, 0.9992], ["Si", 0.4928, 0.9973, 0.0002], ["Si", 0.661, 0.3293, 0.0006], ["Si", 0.8305, 0.6679, 0.0008], ["Si", 0.8271, 0.1741, 0.9986], ["C", 0.165, 0.6694, 0.0137], ["C", 0.328, 0.0009, 0.014], ["C", 0.1661, 0.1674, 0.0136], ["C", 0.3328, 0.5023, 0.0148], ["C", 0.4961, 0.8317, 0.0131], ["C", 0.4985, 0.3339, 0.0148], ["C", 0.6661, 0.6702, 0.0137], ["C", 0.8309, 0.0065, 0.0137], ["C", 0.6611, 0.165, 0.0147], ["C", 0.831, 0.4997, 0.0128], ["C", 0.9971, 0.8354, 0.0147], ["C", 0.0003, 0.3343, 0.0132], ["Si", 0.1667, 0.6673, 0.056], ["Si", 0.3324, 0.0004, 0.0562], ["Si", 0.1669, 0.167, 0.0562], ["Si", 0.3331, 0.5007, 0.0564], ["Si", 0.4992, 0.8327, 0.0556], ["Si", 0.4997, 0.3329, 0.0564], ["Si", 0.6665, 0.6674, 0.0561], ["Si", 0.8327, 0.0017, 0.056], ["Si", 0.6658, 0.1661, 0.0562], ["Si", 0.8328, 0.4998, 0.0557], ["Si", 0.9997, 0.8336, 0.0567], ["Si", 0.0, 0.3332, 0.0557], ["C", 0.1667, 0.5, 0.07], ["C", 0.3333, 0.8333, 0.07], ["C", 0.1667, 1.0, 0.07], ["C", 0.3333, 0.3333, 0.07], ["C", 0.5, 0.6667, 0.07], ["C", 0.5, 0.1667, 0.07], ["C", 0.6667, 0.5, 0.07], ["C", 0.8333, 0.8333, 0.07], ["C", 0.6667, 1.0, 0.07], ["C", 0.8333, 0.3333, 0.07], ["C", 0.0, 0.6667, 0.07], ["C", 0.0, 0.1667, 0.07], ["Si", 0.1667, 0.5, 0.1122], ["Si", 0.3333, 0.8333, 0.1122], ["Si", 0.1667, 1.0, 0.1122], ["Si", 0.3333, 0.3333, 0.1122], ["Si", 0.5, 0.6667, 0.1122], ["Si", 0.5, 0.1667, 0.1122], ["Si", 0.6667, 0.5, 0.1122], ["Si", 0.8333, 0.8333, 0.1122], ["Si", 0.6667, 1.0, 0.1122], ["Si", 0.8333, 0.3333, 0.1122], ["Si", 0.0, 0.6667, 0.1122], ["Si", 0.0, 0.1667, 0.1122], ["C", 0.1667, 0.6667, 0.1262], ["C", 0.3333, 0.0, 0.1262], ["C", 0.1667, 0.1667, 0.1262], ["C", 0.3333, 0.5, 0.1262], ["C", 0.5, 0.8333, 0.1262], ["C", 0.5, 0.3333, 0.1262], ["C", 0.6667, 0.6667, 0.1262], ["C", 0.8333, 0.0, 0.1262], ["C", 0.6667, 0.1667, 0.1262], ["C", 0.8333, 0.5, 0.1262], ["C", 0.0, 0.8333, 0.1262], ["C", 0.0, 0.3333, 0.1262], ["Si", 0.1667, 0.6667, 0.1682], ["Si", 0.3333, 0.0, 0.1682], ["Si", 0.1667, 0.1667, 0.1682], ["Si", 0.3333, 0.5, 0.1682], ["Si", 0.5, 0.8333, 0.1682], ["Si", 0.5, 0.3333, 0.1682], ["Si", 0.6667, 0.6667, 0.1682], ["Si", 0.8333, 0.0, 0.1682], ["Si", 0.6667, 0.1667, 0.1682], ["Si", 0.8333, 0.5, 0.1682], ["Si", 0.0, 0.8333, 0.1682], ["Si", 0.0, 0.3333, 0.1682], ["C", 1.0, 0.5, 0.1821], ["C", 0.1667, 0.8333, 0.1821], ["C", 0.0, 0.0, 0.1821], ["C", 0.1667, 0.3333, 0.1821], ["C", 0.3333, 0.6667, 0.1821], ["C", 0.3333, 0.1667, 0.1821], ["C", 0.5, 0.5, 0.1821], ["C", 0.6667, 0.8333, 0.1821], ["C", 0.5, 1.0, 0.1821], ["C", 0.6667, 0.3333, 0.1821], ["C", 0.8333, 0.6667, 0.1821], ["C", 0.8333, 0.1667, 0.1821], ["Si", 1.0, 0.5, 0.2243], ["Si", 0.1667, 0.8333, 0.2243], ["Si", 0.0, 0.0, 0.2243], ["Si", 0.1667, 0.3333, 0.2243], ["Si", 0.3333, 0.6667, 0.2243], ["Si", 0.3333, 0.1667, 0.2243], ["Si", 0.5, 0.5, 0.2243], ["Si", 0.6667, 0.8333, 0.2243], ["Si", 0.5, 1.0, 0.2243], ["Si", 0.6667, 0.3333, 0.2243], ["Si", 0.8333, 0.6667, 0.2243], ["Si", 0.8333, 0.1667, 0.2243], ["C", 0.1667, 0.6667, 0.2384], ["C", 0.3333, 0.0, 0.2384], ["C", 0.1667, 0.1667, 0.2384], ["C", 0.3333, 0.5, 0.2384], ["C", 0.5, 0.8333, 0.2384], ["C", 0.5, 0.3333, 0.2384], ["C", 0.6667, 0.6667, 0.2384], ["C", 0.8333, 0.0, 0.2384], ["C", 0.6667, 0.1667, 0.2384], ["C", 0.8333, 0.5, 0.2384], ["C", 0.0, 0.8333, 0.2384], ["C", 0.0, 0.3333, 0.2384], ["H", 0.1667, 0.6667, 0.2622], ["H", 0.3333, 0.0, 0.2622], ["H", 0.1667, 0.1667, 0.2622], ["H", 0.3333, 0.5, 0.2622], ["H", 0.5, 0.8333, 0.2622], ["H", 0.5, 0.3333, 0.2622], ["H", 0.6667, 0.6667, 0.2622], ["H", 0.8333, 0.0, 0.2622], ["H", 0.6667, 0.1667, 0.2622], ["H", 0.8333, 0.5, 0.2622], ["H", 0.0, 0.8333, 0.2622], ["H", 0.0, 0.3333, 0.2622], ["Si", 0.0242, 0.6808, 0.7197], ["O", 0.455, 0.391, 0.6975], ["Si", 0.1688, 0.9973, 0.8949], ["N", 0.8604, 0.878, 0.8628], ["O", 0.1779, 0.6845, 0.7164], ["O", 0.6461, 0.222, 0.7025], ["Si", 0.2313, 0.6019, 0.8164], ["Si", 0.7744, 0.9084, 0.7714], ["O", 0.1992, 0.0109, 0.7464], ["O", 0.5895, 0.1405, 0.9171], ["O", 0.6516, 0.3081, 0.9643], ["N", 0.333, 0.1656, 0.647], ["O", 0.5963, 0.4384, 0.8768], ["N", 0.8108, 0.1769, 0.9601], ["O", 0.2227, 0.6332, 0.8524], ["Al", 0.1559, 0.522, 0.9413], ["O", 0.4136, 0.9367, 0.8525], ["O", 0.9946, 0.8317, 0.8123], ["Si", 0.0213, 0.3609, 0.6614], ["O", 0.1094, 0.6174, 0.7995], ["O", 0.154, 0.6356, 0.9108], ["Al", 0.8777, 0.3406, 0.7209], ["O", 0.8905, 0.5152, 0.7144], ["O", 0.3433, 0.6918, 0.6479], ["O", 0.4644, 0.9901, 0.9649], ["O", 0.7269, 0.1233, 0.8642], ["O", 0.7588, 0.4743, 0.7796], ["Al", 0.995, 0.1003, 0.6725], ["Si", 0.1732, 0.9911, 0.7098], ["Si", 0.8535, 0.7565, 0.8883], ["O", 0.1285, 0.4002, 0.9123], ["Al", 0.7629, 0.9711, 0.8769], ["O", 0.2731, 0.9902, 0.798], ["O", 0.6685, 0.3496, 0.6492], ["Si", 0.9814, 0.8401, 0.9505], ["Al", 0.5096, 0.5549, 0.7197], ["O", 0.5698, 0.8767, 0.8824], ["N", 0.8548, 0.2011, 0.653], ["Al", 0.6259, 0.4896, 0.6703], ["O", 0.3801, 0.3975, 0.9149], ["O", 0.4374, 0.6008, 0.8732], ["O", 0.2734, 0.4784, 0.7393], ["Al", 0.7895, 0.4577, 0.8821], ["Si", 0.5542, 0.364, 0.8429], ["O", 0.4145, 0.6973, 0.816], ["N", 0.5025, 0.0321, 0.647], ["O", 0.4738, 0.2741, 0.7711], ["O", 0.6876, 0.7979, 0.7979], ["O", 0.6435, 0.8206, 0.6479], ["O", 0.8074, 0.6572, 0.6498], ["O", 0.0111, 0.4973, 0.9638], ["Al", 0.4244, 0.0888, 0.9396], ["O", 0.8468, 0.0355, 0.9099], ["O", 0.2014, 0.8671, 0.6459], ["N", 0.1482, 0.3083, 0.6519], ["O", 0.8862, 0.6385, 0.8743], ["Si", 0.5918, 0.4352, 0.7801], ["O", 0.681, 0.8558, 0.9635], ["Al", 0.061, 0.8861, 0.7754], ["O", 0.8423, 0.1549, 0.7199], ["Si", 0.5062, 0.053, 0.7129], ["Si", 0.7343, 0.9836, 0.7131], ["O", 0.2161, 0.4493, 0.8038], ["O", 0.0125, 0.7105, 0.7567], ["Si", 0.3546, 0.3473, 0.9502], ["N", 0.0142, 0.8451, 0.9133], ["O", 0.0623, 0.102, 0.8311], ["Al", 0.1138, 0.4937, 0.8794], ["O", 0.4918, 0.4887, 0.9655], ["Si", 0.3419, 0.0178, 0.6588], ["O", 0.6855, 0.8628, 0.7398], ["O", 0.2044, 0.3443, 0.9637], ["N", 0.9131, 0.2729, 0.8184], ["N", 0.3405, 0.0186, 0.6969], ["O", 0.1322, 0.8334, 0.9623], ["N", 0.5762, 0.9521, 0.6972], ["N", 0.022, 0.8244, 0.7023], ["O", 0.4206, 0.2009, 0.8454], ["N", 0.3463, 0.1883, 0.9603], ["O", 0.8438, 0.9503, 0.692], ["Al", 0.4961, 0.7893, 0.6714], ["O", 0.484, 0.0418, 0.7481], ["Al", 0.537, 0.5519, 0.8947], ["Si", 0.0003, 0.9355, 0.838], ["O", 0.7059, 0.6887, 0.9076], ["Al", 0.0904, 0.2725, 0.8234], ["Al", 0.1446, 0.3955, 0.7655], ["O", 0.9857, 0.9774, 0.6462], ["Al", 0.9463, 0.5409, 0.7767], ["N", 0.3046, 0.975, 0.9094], ["Al", 0.2062, 0.3133, 0.8932], ["Al", 0.8496, 0.7835, 0.6823], ["Al", 0.2377, 0.5647, 0.7099], ["Al", 0.1728, 0.795, 0.9226], ["O", 0.3073, 0.6459, 0.9628], ["O", 0.9289, 0.411, 0.8688], ["O", 0.0532, 0.4018, 0.6969], ["O", 0.9308, 0.932, 0.7649], ["Al", 0.5369, 0.6304, 0.8006], ["O", 0.4252, 0.6429, 0.6992], ["O", 0.9785, 0.9841, 0.9638], ["Si", 0.734, 0.2608, 0.9392], ["N", 0.9531, 0.3768, 0.7605], ["O", 0.7045, 0.3428, 0.8447], ["O", 0.1514, 0.9521, 0.859], ["Si", 0.8981, 0.2202, 0.7824], ["Al", 0.8087, 0.0141, 0.946], ["Al", 0.3084, 0.2873, 0.6721], ["O", 0.6847, 0.6323, 0.6986], ["O", 0.153, 0.1286, 0.6952], ["Al", 0.669, 0.1831, 0.6647], ["O", 0.1653, 0.1405, 0.9006], ["N", 0.553, 0.474, 0.816], ["Al", 0.5395, 0.0284, 0.8823], ["O", 0.7686, 0.0581, 0.7789], ["O", 0.8052, 0.3956, 0.9171], ["O", 0.0551, 0.2198, 0.7804], ["O", 0.8487, 0.6939, 0.964], ["O", 0.5496, 0.5498, 0.7614], ["Al", 0.3717, 0.0896, 0.7665], ["Si", 0.8194, 0.279, 0.8463], ["Al", 0.3195, 0.0163, 0.8354], ["O", 0.0207, 0.4983, 0.6459], ["O", 0.1523, 0.3548, 0.8597], ["O", 0.4907, 0.4814, 0.6459], ["Al", 0.4261, 0.7478, 0.8579]]}, "structure_after_r2scan": {"lattice_angstrom": [[9.228, 5.328, 0.0], [-9.228, 5.328, 0.0], [0.0, 0.0, 44.899]], "sites_fractional": [["Si", 0.0036, 0.5008, 0.6101], ["Si", 0.1699, 0.837, 0.6096], ["Si", 0.9973, 0.9999, 0.6113], ["Si", 0.1712, 0.3312, 0.611], ["Si", 0.3333, 0.6699, 0.6111], ["Si", 0.3323, 0.1662, 0.6093], ["Si", 0.5011, 0.5009, 0.6096], ["Si", 0.6604, 0.8295, 0.611], ["Si", 0.5008, 0.0029, 0.6092], ["Si", 0.6652, 0.3374, 0.6107], ["Si", 0.8329, 0.669, 0.6125], ["Si", 0.8371, 0.1689, 0.6112], ["C", 0.1663, 0.668, 0.5966], ["C", 0.3345, 0.0016, 0.5947], ["C", 0.1654, 0.1652, 0.5961], ["C", 0.3338, 0.5016, 0.597], ["C", 0.4988, 0.8349, 0.5958], ["C", 0.5003, 0.3337, 0.5958], ["C", 0.6682, 0.6676, 0.5964], ["C", 0.8303, 0.9992, 0.5974], ["C", 0.6709, 0.1718, 0.5972], ["C", 0.8347, 0.5019, 0.5981], ["C", 0.9999, 0.834, 0.5976], ["C", 0.0035, 0.3335, 0.5965], ["Si", 0.1667, 0.6669, 0.5545], ["Si", 0.3334, 0.0001, 0.5537], ["Si", 0.1662, 0.1663, 0.5544], ["Si", 0.3331, 0.5002, 0.5547], ["Si", 0.4995, 0.8333, 0.5543], ["Si", 0.5002, 0.3331, 0.5541], ["Si", 0.6672, 0.6671, 0.5546], ["Si", 0.8325, 0.9998, 0.5549], ["Si", 0.6677, 0.1677, 0.5546], ["Si", 0.8334, 0.5005, 0.555], ["Si", 0.9996, 0.8333, 0.555], ["Si", 0.0008, 0.3328, 0.5544], ["C", 0.1667, 0.5, 0.5404], ["C", 0.3333, 0.8333, 0.5404], ["C", 0.1667, 1.0, 0.5404], ["C", 0.3333, 0.3333, 0.5404], ["C", 0.5, 0.6667, 0.5404], ["C", 0.5, 0.1667, 0.5404], ["C", 0.6667, 0.5, 0.5404], ["C", 0.8333, 0.8333, 0.5404], ["C", 0.6667, 1.0, 0.5404], ["C", 0.8333, 0.3333, 0.5404], ["C", 0.0, 0.6667, 0.5404], ["C", 0.0, 0.1667, 0.5404], ["Si", 0.1667, 0.5, 0.4982], ["Si", 0.3333, 0.8333, 0.4982], ["Si", 0.1667, 1.0, 0.4982], ["Si", 0.3333, 0.3333, 0.4982], ["Si", 0.5, 0.6667, 0.4982], ["Si", 0.5, 0.1667, 0.4982], ["Si", 0.6667, 0.5, 0.4982], ["Si", 0.8333, 0.8333, 0.4982], ["Si", 0.6667, 1.0, 0.4982], ["Si", 0.8333, 0.3333, 0.4982], ["Si", 0.0, 0.6667, 0.4982], ["Si", 0.0, 0.1667, 0.4982], ["C", 0.1667, 0.6667, 0.4841], ["C", 0.3333, 0.0, 0.4841], ["C", 0.1667, 0.1667, 0.4841], ["C", 0.3333, 0.5, 0.4841], ["C", 0.5, 0.8333, 0.4841], ["C", 0.5, 0.3333, 0.4841], ["C", 0.6667, 0.6667, 0.4841], ["C", 0.8333, 0.0, 0.4841], ["C", 0.6667, 0.1667, 0.4841], ["C", 0.8333, 0.5, 0.4841], ["C", 0.0, 0.8333, 0.4841], ["C", 0.0, 0.3333, 0.4841], ["Si", 0.1667, 0.6667, 0.4421], ["Si", 0.3333, 0.0, 0.4421], ["Si", 0.1667, 0.1667, 0.4421], ["Si", 0.3333, 0.5, 0.4421], ["Si", 0.5, 0.8333, 0.4421], ["Si", 0.5, 0.3333, 0.4421], ["Si", 0.6667, 0.6667, 0.4421], ["Si", 0.8333, 0.0, 0.4421], ["Si", 0.6667, 0.1667, 0.4421], ["Si", 0.8333, 0.5, 0.4421], ["Si", 0.0, 0.8333, 0.4421], ["Si", 0.0, 0.3333, 0.4421], ["C", 1.0, 0.5, 0.4282], ["C", 0.1667, 0.8333, 0.4282], ["C", 0.0, 0.0, 0.4282], ["C", 0.1667, 0.3333, 0.4282], ["C", 0.3333, 0.6667, 0.4282], ["C", 0.3333, 0.1667, 0.4282], ["C", 0.5, 0.5, 0.4282], ["C", 0.6667, 0.8333, 0.4282], ["C", 0.5, 1.0, 0.4282], ["C", 0.6667, 0.3333, 0.4282], ["C", 0.8333, 0.6667, 0.4282], ["C", 0.8333, 0.1667, 0.4282], ["Si", 1.0, 0.5, 0.386], ["Si", 0.1667, 0.8333, 0.386], ["Si", 0.0, 0.0, 0.386], ["Si", 0.1667, 0.3333, 0.386], ["Si", 0.3333, 0.6667, 0.386], ["Si", 0.3333, 0.1667, 0.386], ["Si", 0.5, 0.5, 0.386], ["Si", 0.6667, 0.8333, 0.386], ["Si", 0.5, 1.0, 0.386], ["Si", 0.6667, 0.3333, 0.386], ["Si", 0.8333, 0.6667, 0.386], ["Si", 0.8333, 0.1667, 0.386], ["C", 0.1667, 0.6667, 0.372], ["C", 0.3333, 0.0, 0.372], ["C", 0.1667, 0.1667, 0.372], ["C", 0.3333, 0.5, 0.372], ["C", 0.5, 0.8333, 0.372], ["C", 0.5, 0.3333, 0.372], ["C", 0.6667, 0.6667, 0.372], ["C", 0.8333, 0.0, 0.372], ["C", 0.6667, 0.1667, 0.372], ["C", 0.8333, 0.5, 0.372], ["C", 0.0, 0.8333, 0.372], ["C", 0.0, 0.3333, 0.372], ["H", 0.1667, 0.6667, 0.3482], ["H", 0.3333, 0.0, 0.3482], ["H", 0.1667, 0.1667, 0.3482], ["H", 0.3333, 0.5, 0.3482], ["H", 0.5, 0.8333, 0.3482], ["H", 0.5, 0.3333, 0.3482], ["H", 0.6667, 0.6667, 0.3482], ["H", 0.8333, 0.0, 0.3482], ["H", 0.6667, 0.1667, 0.3482], ["H", 0.8333, 0.5, 0.3482], ["H", 0.0, 0.8333, 0.3482], ["H", 0.0, 0.3333, 0.3482], ["Si", 0.002, 0.4977, 0.9989], ["Si", 0.1635, 0.8306, 0.0015], ["Si", 0.9969, 0.9987, 0.002], ["Si", 0.1719, 0.3332, 0.0004], ["Si", 0.3303, 0.6625, 0.9984], ["Si", 0.3358, 0.1658, 0.9989], ["Si", 0.501, 0.4992, 0.0015], ["Si", 0.6654, 0.8336, 0.999], ["Si", 0.4938, 0.9939, 0.0002], ["Si", 0.6631, 0.3263, 1.0], ["Si", 0.8311, 0.6643, 0.0005], ["Si", 0.8287, 0.1694, 0.9985], ["C", 0.1657, 0.6661, 0.0136], ["C", 0.3291, 0.9979, 0.014], ["C", 0.1669, 0.1642, 0.0132], ["C", 0.3341, 0.4999, 0.0146], ["C", 0.4972, 0.8289, 0.0131], ["C", 0.5004, 0.3315, 0.0144], ["C", 0.6667, 0.6669, 0.0136], ["C", 0.8325, 0.0025, 0.0135], ["C", 0.6626, 0.1623, 0.0145], ["C", 0.8323, 0.4968, 0.0124], ["C", 0.9979, 0.832, 0.0147], ["C", 0.0015, 0.3313, 0.013], ["Si", 0.1668, 0.6666, 0.0559], ["Si", 0.3325, 1.0, 0.0561], ["Si", 0.1669, 0.1664, 0.056], ["Si", 0.3333, 0.5005, 0.0562], ["Si", 0.4993, 0.8321, 0.0555], ["Si", 0.5001, 0.3325, 0.0562], ["Si", 0.6664, 0.6667, 0.056], ["Si", 0.8329, 0.0012, 0.0559], ["Si", 0.666, 0.1656, 0.0561], ["Si", 0.833, 0.4991, 0.0555], ["Si", 0.9997, 0.8331, 0.0567], ["Si", 0.0003, 0.3327, 0.0556], ["C", 0.1667, 0.5, 0.07], ["C", 0.3333, 0.8333, 0.07], ["C", 0.1667, 1.0, 0.07], ["C", 0.3333, 0.3333, 0.07], ["C", 0.5, 0.6667, 0.07], ["C", 0.5, 0.1667, 0.07], ["C", 0.6667, 0.5, 0.07], ["C", 0.8333, 0.8333, 0.07], ["C", 0.6667, 1.0, 0.07], ["C", 0.8333, 0.3333, 0.07], ["C", 0.0, 0.6667, 0.07], ["C", 0.0, 0.1667, 0.07], ["Si", 0.1667, 0.5, 0.1122], ["Si", 0.3333, 0.8333, 0.1122], ["Si", 0.1667, 1.0, 0.1122], ["Si", 0.3333, 0.3333, 0.1122], ["Si", 0.5, 0.6667, 0.1122], ["Si", 0.5, 0.1667, 0.1122], ["Si", 0.6667, 0.5, 0.1122], ["Si", 0.8333, 0.8333, 0.1122], ["Si", 0.6667, 1.0, 0.1122], ["Si", 0.8333, 0.3333, 0.1122], ["Si", 0.0, 0.6667, 0.1122], ["Si", 0.0, 0.1667, 0.1122], ["C", 0.1667, 0.6667, 0.1262], ["C", 0.3333, 0.0, 0.1262], ["C", 0.1667, 0.1667, 0.1262], ["C", 0.3333, 0.5, 0.1262], ["C", 0.5, 0.8333, 0.1262], ["C", 0.5, 0.3333, 0.1262], ["C", 0.6667, 0.6667, 0.1262], ["C", 0.8333, 0.0, 0.1262], ["C", 0.6667, 0.1667, 0.1262], ["C", 0.8333, 0.5, 0.1262], ["C", 0.0, 0.8333, 0.1262], ["C", 0.0, 0.3333, 0.1262], ["Si", 0.1667, 0.6667, 0.1682], ["Si", 0.3333, 0.0, 0.1682], ["Si", 0.1667, 0.1667, 0.1682], ["Si", 0.3333, 0.5, 0.1682], ["Si", 0.5, 0.8333, 0.1682], ["Si", 0.5, 0.3333, 0.1682], ["Si", 0.6667, 0.6667, 0.1682], ["Si", 0.8333, 0.0, 0.1682], ["Si", 0.6667, 0.1667, 0.1682], ["Si", 0.8333, 0.5, 0.1682], ["Si", 0.0, 0.8333, 0.1682], ["Si", 0.0, 0.3333, 0.1682], ["C", 1.0, 0.5, 0.1821], ["C", 0.1667, 0.8333, 0.1821], ["C", 0.0, 0.0, 0.1821], ["C", 0.1667, 0.3333, 0.1821], ["C", 0.3333, 0.6667, 0.1821], ["C", 0.3333, 0.1667, 0.1821], ["C", 0.5, 0.5, 0.1821], ["C", 0.6667, 0.8333, 0.1821], ["C", 0.5, 1.0, 0.1821], ["C", 0.6667, 0.3333, 0.1821], ["C", 0.8333, 0.6667, 0.1821], ["C", 0.8333, 0.1667, 0.1821], ["Si", 1.0, 0.5, 0.2243], ["Si", 0.1667, 0.8333, 0.2243], ["Si", 0.0, 0.0, 0.2243], ["Si", 0.1667, 0.3333, 0.2243], ["Si", 0.3333, 0.6667, 0.2243], ["Si", 0.3333, 0.1667, 0.2243], ["Si", 0.5, 0.5, 0.2243], ["Si", 0.6667, 0.8333, 0.2243], ["Si", 0.5, 1.0, 0.2243], ["Si", 0.6667, 0.3333, 0.2243], ["Si", 0.8333, 0.6667, 0.2243], ["Si", 0.8333, 0.1667, 0.2243], ["C", 0.1667, 0.6667, 0.2384], ["C", 0.3333, 0.0, 0.2384], ["C", 0.1667, 0.1667, 0.2384], ["C", 0.3333, 0.5, 0.2384], ["C", 0.5, 0.8333, 0.2384], ["C", 0.5, 0.3333, 0.2384], ["C", 0.6667, 0.6667, 0.2384], ["C", 0.8333, 0.0, 0.2384], ["C", 0.6667, 0.1667, 0.2384], ["C", 0.8333, 0.5, 0.2384], ["C", 0.0, 0.8333, 0.2384], ["C", 0.0, 0.3333, 0.2384], ["H", 0.1667, 0.6667, 0.2622], ["H", 0.3333, 0.0, 0.2622], ["H", 0.1667, 0.1667, 0.2622], ["H", 0.3333, 0.5, 0.2622], ["H", 0.5, 0.8333, 0.2622], ["H", 0.5, 0.3333, 0.2622], ["H", 0.6667, 0.6667, 0.2622], ["H", 0.8333, 0.0, 0.2622], ["H", 0.6667, 0.1667, 0.2622], ["H", 0.8333, 0.5, 0.2622], ["H", 0.0, 0.8333, 0.2622], ["H", 0.0, 0.3333, 0.2622], ["Si", 0.0187, 0.6411, 0.7198], ["O", 0.4169, 0.3467, 0.6966], ["Si", 0.1725, 0.9801, 0.8948], ["N", 0.874, 0.8648, 0.8617], ["O", 0.1733, 0.6475, 0.7176], ["O", 0.6557, 0.19, 0.703], ["Si", 0.2312, 0.5746, 0.8154], ["Si", 0.7581, 0.8688, 0.7712], ["O", 0.1897, 0.9672, 0.7481], ["O", 0.5933, 0.1249, 0.9172], ["O", 0.6562, 0.3022, 0.9635], ["N", 0.3278, 0.1544, 0.6474], ["O", 0.6035, 0.4204, 0.8764], ["N", 0.8144, 0.1677, 0.9598], ["O", 0.2255, 0.6135, 0.8511], ["Al", 0.1591, 0.5089, 0.9413], ["O", 0.4206, 0.9077, 0.8553], ["O", 0.0062, 0.8217, 0.8103], ["Si", 0.0179, 0.3427, 0.6599], ["O", 0.1005, 0.5746, 0.7982], ["O", 0.1573, 0.623, 0.9103], ["Al", 0.8674, 0.2992, 0.7185], ["O", 0.8855, 0.4775, 0.7139], ["O", 0.3355, 0.6794, 0.6471], ["O", 0.4648, 0.9829, 0.965], ["O", 0.7354, 0.1051, 0.8651], ["O", 0.7486, 0.4329, 0.7791], ["Al", 0.9479, 0.0479, 0.6812], ["Si", 0.1631, 0.9546, 0.7108], ["Si", 0.8616, 0.7406, 0.8873], ["O", 0.1352, 0.3888, 0.9119], ["Al", 0.7745, 0.9518, 0.8772], ["O", 0.3061, 0.9627, 0.8007], ["O", 0.6579, 0.3358, 0.6497], ["Si", 0.9826, 0.8313, 0.9501], ["Al", 0.4798, 0.507, 0.7206], ["O", 0.5828, 0.8554, 0.8825], ["N", 0.8482, 0.1924, 0.6514], ["Al", 0.5775, 0.4305, 0.6715], ["O", 0.3841, 0.3858, 0.9144], ["O", 0.4434, 0.5813, 0.8709], ["O", 0.2701, 0.44, 0.7372], ["Al", 0.7967, 0.4418, 0.881], ["Si", 0.5576, 0.3369, 0.8434], ["O", 0.4134, 0.671, 0.8145], ["N", 0.5005, 0.0255, 0.6471], ["O", 0.4636, 0.2386, 0.7692], ["O", 0.6835, 0.7615, 0.7986], ["O", 0.6361, 0.8121, 0.6466], ["O", 0.8242, 0.6619, 0.6488], ["O", 0.0146, 0.4914, 0.9632], ["Al", 0.4266, 0.0805, 0.9394], ["O", 0.8564, 0.0196, 0.9102], ["O", 0.1983, 0.8594, 0.6457], ["N", 0.1586, 0.3162, 0.6506], ["O", 0.8945, 0.6227, 0.8733], ["Si", 0.5817, 0.3967, 0.7797], ["O", 0.6816, 0.8493, 0.9634], ["Al", 0.0338, 0.8394, 0.7718], ["O", 0.8501, 0.1, 0.712], ["Si", 0.4993, 0.0197, 0.7121], ["Si", 0.709, 0.927, 0.7125], ["O", 0.2197, 0.4221, 0.8024], ["O", 0.9984, 0.6659, 0.7567], ["Si", 0.3581, 0.3417, 0.9499], ["N", 0.0167, 0.8304, 0.9131], ["O", 0.0876, 0.0897, 0.8309], ["Al", 0.1193, 0.4809, 0.8791], ["O", 0.4931, 0.4844, 0.9651], ["Si", 0.3394, 0.0073, 0.6587], ["O", 0.6563, 0.821, 0.7415], ["O", 0.2081, 0.3422, 0.9633], ["N", 0.9142, 0.2422, 0.8183], ["N", 0.3352, 0.9984, 0.6971], ["O", 0.1326, 0.826, 0.9628], ["N", 0.5583, 0.911, 0.6972], ["N", 0.0149, 0.7849, 0.7036], ["O", 0.4313, 0.1728, 0.8487], ["N", 0.3486, 0.1828, 0.9599], ["O", 0.8061, 0.8719, 0.6931], ["Al", 0.4861, 0.7556, 0.6702], ["O", 0.4817, 0.01, 0.7473], ["Al", 0.543, 0.5353, 0.8932], ["Si", 0.0162, 0.9217, 0.8373], ["O", 0.7117, 0.6726, 0.9058], ["Al", 0.0969, 0.2512, 0.8234], ["Al", 0.1432, 0.3613, 0.7645], ["O", 0.9861, 0.9995, 0.6471], ["Al", 0.9351, 0.4949, 0.7758], ["N", 0.3062, 0.9604, 0.9103], ["Al", 0.2102, 0.2989, 0.8926], ["Al", 0.8306, 0.7194, 0.6855], ["Al", 0.2295, 0.5279, 0.7079], ["Al", 0.1783, 0.781, 0.9242], ["O", 0.3078, 0.6428, 0.9624], ["O", 0.9356, 0.3943, 0.8677], ["O", 0.0439, 0.3679, 0.6964], ["O", 0.9088, 0.8872, 0.7608], ["Al", 0.5302, 0.5942, 0.8007], ["O", 0.4163, 0.6079, 0.6976], ["O", 0.9804, 0.9764, 0.9634], ["Si", 0.7371, 0.2492, 0.939], ["N", 0.9435, 0.3316, 0.7585], ["O", 0.7117, 0.3228, 0.8441], ["O", 0.158, 0.9277, 0.8591], ["Si", 0.8975, 0.1851, 0.7826], ["Al", 0.8142, 0.005, 0.9461], ["Al", 0.2628, 0.2414, 0.6727], ["O", 0.6626, 0.5688, 0.6997], ["O", 0.1267, 0.0855, 0.6978], ["Al", 0.6691, 0.1749, 0.6629], ["O", 0.1707, 0.1254, 0.8985], ["N", 0.5466, 0.4373, 0.8156], ["Al", 0.5533, 0.0078, 0.8835], ["O", 0.7658, 0.025, 0.7781], ["O", 0.8095, 0.3795, 0.916], ["O", 0.0547, 0.1871, 0.7802], ["O", 0.8493, 0.687, 0.9638], ["O", 0.5374, 0.5125, 0.7618], ["Al", 0.3693, 0.051, 0.7676], ["Si", 0.8259, 0.258, 0.8463], ["Al", 0.3318, 0.9904, 0.8375], ["O", 0.0176, 0.4854, 0.6466], ["O", 0.1544, 0.3383, 0.8592], ["O", 0.5, 0.4878, 0.6453], ["Al", 0.4322, 0.731, 0.8572]]}, "definitions": "The barrier for holes is the channel's valence edge less the insulator's, and that for electrons is the insulator's conduction edge less the channel's. By our own rule, the glass's valence edge passes over one filled level for every 20 anions, which in oxides usually puts it 0.2 to 0.7 eV under the highest, and with nitrogen can put it further. Its conduction edge passes over up to as many empty levels that are spread over fewer than ten atoms.", "run_times": ["r²SCAN and HSE06 on the channel's crystal (8 atoms): 8 s on 16 vCPUs (Intel Xeon).", "melt, quench and vibrations of the glass with PET-MAD, 6 runs (122 atoms): 1,473 to 1,569 s each on 4 vCPUs (Intel Xeon).", "r²SCAN relaxation of the glass in the DFT code, 6 runs (122 atoms): 117 to 403 s each on 16 vCPUs (AMD EPYC, Intel Xeon).", "levels of the glass in the DFT code, once with HSE06 and twice with dielectric-dependent PBE0, 6 runs (122 atoms): 204 to 504 s each on 16 vCPUs (Intel Xeon).", "melt and quench of the insulator on the channel with PET-MAD, 10 runs (294 atoms): 1,216 to 2,300 s each on 16 vCPUs (AMD EPYC, Intel Xeon).", "r²SCAN relaxation of the stack in the DFT code, 10 runs (390 atoms): 156 to 381 s each on 16 vCPUs (AMD EPYC, Intel Xeon)."]}